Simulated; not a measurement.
{"formula": "Sr2RhTaO6", "space_group": "I4/m", "property": "point defect", "of": {"defect": "Li on Sr's site"}, "method": {"name": "r²SCAN supercell at one k-point, searched from several starting structures in PBEsol, corrected for its size, and set against HSE06's band edges", "program": "VASP 6.6.1, with our DFT code for the band edges and the permittivity, and pydefect 0.10.1 for the correction", "known_error": "Twenty-four acceptors' levels were 0.26 eV from measured ones on average, and mostly too deep; formation energies were 0.5 eV off for Schottky and Frenkel pairs, nearly all in halides, and a like calculation of neutral oxygen vacancies was 0.8 eV off."}, "notes": ["Charges from +1 to −1 were calculated, in a supercell of 60 atoms whose images lie 9.7 Å apart. There, at one mean-value k-point, away from Γ, VASP relaxed nine defect structures with PBEsol, and then, with r²SCAN, the best at each charge that the defect held. A relaxation stops, often at its first step in the second functional, once it is predicted to gain under 4 meV more in the first or 8 meV in the second, and that gain is counted. One that runs out of steps may have up to 50 meV left. The size correction (after Kumagai and Oba) uses a static permittivity of 18 to 21 by axis.", "Only the nearest neighbours are listed, so longer bonds may be left out. In such a compound of Rh and Ta, HSE06's gap may be too wide as well as too narrow, and the levels' depths err with it. The edges' error also passes into the formation energies of charged states, and of those with a shallow or localised carrier.", "The remaining notes are on the crystal's structure and ground state.", "In our tests on compounds of Rh, Ir, Pd, Pt or Au with oxygen or a halogen, the gap in r²SCAN was typically 30 to 50% narrower than HSE06's, which may itself be too wide."], "caution": "Some of these results are doubtful; see the notes after them.", "structure": {"cell": {"a": 5.593, "c": 8.001}, "sites": [["Sr", "4d", 0, 0.5, 0.25], ["Rh", "2a", 0, 0, 0], ["Ta", "2b", 0, 0, 0.5], ["O", "4e", 0, 0, 0.2534], ["O", "8h", 0.2157, 0.2913, 0]], "relaxed_in": "r²SCAN", "starting_structure": "a calculated one, made by putting other elements into a structure from the Materials Project or the Crystallography Open Database and relaxing it with the learned potential PET-OMat"}, "values": {"host_band_gap_eV": 3.02, "stable_charges": [-1], "further_charges_may_be_stable": true, "transition_levels": [], "formation_energy_with_fermi_level_at_valence_band_top_eV": {"-1": 2.19}, "formation_energy_with_fermi_level_in_mid_gap_eV": 0.68, "growth_for_these_energies": {"favours_the_defect": "most", "chemical_potentials_from_elements_at_0_K_eV": {"Li": -2.83, "Sr": -5.67}, "in_equilibrium_with": ["O₂ gas at 1000 K and 1 bar", "solid Li₃TaO₄ from the Materials Project", "solid Sr₃Rh₁₆O₃₂ from the Materials Project", "solid Sr₂Ta₂O₇ from the Materials Project"]}}, "ground_state": {"method": "r²SCAN", "program": "our DFT code", "energy_above_hull_meV_per_atom": 0, "magnetic_order": "none"}, "notes_on_the_results": {"notes": ["Aligned by the mean electrostatic potential, HSE06's valence-band top lies 0.98 eV below r²SCAN's, and its conduction-band bottom 0.54 eV above r²SCAN's, whose gap is 1.50 eV with the supercell's settings. These values leave out spin–orbit coupling, which narrows the ground state's gap by 0.04 eV. Unless it is said below, a deep level stays put while those edges move, so its depth changes by that edge's shift.", "It isn't known whether the defect can turn positive.", "At a charge of −1, it has 6 O at 2.27 to 2.65 Å, where Sr had 12 O at 2.61 to 3.03 Å (of which 6 O are now 3.26 to 3.64 Å away), and lies 0.8 Å off the site. At a charge of 0 the defect has the localised hole. 57% of its orbital is on one Rh. The Rh's 6 bonds to O, of 2.03 Å, shorten by between 0.00 and 0.05 Å.", "The following capture's numbers are only for information, and aren't settled, since the energy of one of its two charges isn't. At a charge of 0 the defect can capture an electron from the conduction-band bottom, which frees 2.73 eV. The atoms then move, by 1.4 amu^½ Å in mass-weighted distance, and give 0.60 eV to phonons, so the emission peaks at 2.13 eV. Of that relaxation, 0.23 eV is the correction for the cell's size, mostly for the ions' polarisation beyond it. The motion and its forces are only those within the cell. By the forces that set off that motion, the phonons' mean energy is 76 meV, and so the Huang–Rhys factor is 7.8. That makes the band 0.50 eV wide at half its height in the cold, and 0.53 eV at 300 K. The two states' parabolas cross 1.9 eV up, which is the classical barrier to capture without light. Any error in HSE06's gap passes into these energies.", "A hole traps itself beside it by 0.29 eV, and in the perfect crystal by 0.22 eV, so the defect hardly binds it, and the energy and levels at a charge of 0 aren't counted.", "These numbers aren't settled, and are only for information. With the Fermi level at the valence-band top, the formation energy came out at 1.90 eV at a charge of 0. A localised carrier's energy is from an orbital of the distorted cell without it, and moves with its band edge from r²SCAN to HSE06. Counted from the valence-band top, the runs put the level (0/−1) at 0.29 eV.", "O₂ is taken as no richer than at 1000 K and 1 bar, and all else is at 0 K. With the Fermi level less than 0.83 eV below the conduction-band bottom its energy is below zero, so it would form until it had pushed the Fermi level back.", "Another form of this crystal is 1 meV per atom lower, so this one may be unstable to a distortion that this supercell can't hold."]}, "run_times": {"this_property": ["Our DFT code, HSE06 single point with band energies (10 atoms, 4×4×4 k-mesh, bands at 3 k-points): 24 s on 16 vCPUs (AMD EPYC).", "Our DFT code, r²SCAN single point with band energies (10 atoms, 6×6×6 k-mesh, bands at 4 k-points): 12 s on 4 vCPUs (AMD EPYC).", "Our DFT code, r²SCAN DFPT Γ-point phonons, permittivity and Born charges with their ground state (10 atoms, 5×5×5 k-mesh, further k-points of its own for the field's response): 26 s on 16 vCPUs (AMD EPYC).", "pydefect, finite-size charge corrections, 13 runs: 2 s each on 4 vCPUs, summing to 26 s.", "Its runs, timed or not, include those on the perfect crystal, and any on an element, but not those behind its hull of competing phases."]}}